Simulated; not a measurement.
{"formula": "Sr2PtAlO6", "space_group": "R-3m", "property": "band gap", "method": {"name": "HSE06, without phonons or spin–orbit coupling", "program": "dft", "known_error": "In our tests HSE06 and r²SCAN disagreed on which magnets are half-metals, as on Co₂MnSi and Co₂FeSi, and we have no test of one spin's gap against measurement."}, "notes": ["HSE06 exaggerates a metal's splitting of the spins, and can make a half-metal of one that really has no such gap, or no moments.", "The calculation keeps the crystal's symmetry, so it could miss a gap that needs orbitals or charges to order, or atoms to pair.", "Spin–orbit coupling, which is left out, can open a gap in a partly filled 4d or 5d shell.", "The remaining notes are on the crystal's structure and ground state.", "Without a U, r²SCAN can turn an insulating oxide or halide with moments into a metal.", "r²SCAN can give a metal moments that are too large, or that the real one lacks, and can choose the wrong order."], "caution": "The crystal's structure or ground state is in some doubt; see the notes after the results.", "structure": {"cell": {"a": 5.517, "c": 27.826}, "sites": [["Sr", "6c", 0, 0, 0.1271], ["Sr", "6c", 0, 0, 0.2854], ["Pt", "6c", 0, 0, 0.4097], ["Al", "3a", 0, 0, 0], ["Al", "3b", 0, 0, 0.5], ["O", "18h", 0.1559, 0.8441, 0.4571], ["O", "18h", 0.1606, 0.8394, 0.0385]], "relaxed_in": "r²SCAN", "starting_structure": "a calculated one from the Alexandria database"}, "values": {"band_gap_eV": 0.0, "gap_of_one_spin_eV": 3.75, "sizes_of_the_largest_moments_within_atomic_spheres_μB": {"Pt": 0.27, "O": 0.2}}, "ground_state": {"method": "r²SCAN", "program": "dft", "energy_above_hull_meV_per_atom": 41, "band_gap_eV": 0.0, "band_gap_with_spin_orbit_eV": 0.0, "magnetic_order": "ferromagnetic", "kind_of_order_is_decided_in_this_method": false}, "notes_on_the_results": {"notes": ["The valence and conduction bands overlap, by at least 0.50 eV.", "It is a half-metal in HSE06: the majority spin has a gap of 3.75 eV, with the Fermi level about 0.5 eV above the gap's lower edge.", "In r²SCAN it is a half-metal too.", "The remaining notes are on the crystal's structure and ground state.", "The magnetic order is undecided, since the lowest states are too close to rank with confidence.", "The Pt ions lie on a symmetry axis and, by a rough count from the net moment, may have their d level partly filled. Uniform strains that split it led to no clearly lower state, but no run started from a Jahn–Teller distortion that alternates from ion to ion. So r²SCAN could have missed a gap that needs such a distortion, or an order of the orbitals or charges.", "The moments vanish in a run with spin–orbit coupling, so the magnetic order that is given may exist only without it."]}, "run_times": {"this_property": ["HSE06 single point with band energies, 2 runs (20 atoms, 64 k-points, bands at 8 k-points, spin-polarised): 94 to 95 s each on 16 vCPUs (AMD EPYC).", "PBEsol+U single point, 6 runs (20 atoms, 16 k-points, spin-polarised): 8 to 14 s each on 4 vCPUs, summing to 65 s.", "PBEsol+U search for the lowest filling of the orbitals (20 atoms, 16 k-points, spin-polarised, light settings): 9 s on 4 vCPUs (Intel Xeon).", "Together these used 55 vCPU-minutes."]}}